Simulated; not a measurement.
{"formula": "Y2Rh3PtGa4", "space_group": "P-4m2", "property": "optical response and colour of a metal", "method": {"name": "r²SCAN", "program": "dft", "known_error": "In our tests on 21 metals, its reflectance near 633 nm missed the measured one by 4 percentage points in the median, but by 19 to 28 in copper, TiN and AuAl₂, and in an earlier test by 38 in VN."}, "notes": ["The spectrum is that of independent particles, without local fields or spin–orbit coupling. The free electrons' damping isn't calculated, but taken as 0.1 eV. The transitions between bands are smeared by 0.1 eV, and their lifetimes, which would smooth peaks and dips, are left out.", "A reflectance is a flat surface's at normal incidence, and the colour is that of its mirror reflection in daylight. They and ε are means over polarisations. The film is free-standing and has that mean ε, and the sunlight is AM1.5G. The sphere is far smaller than the wavelength, and a value for a range is a mean over photon energy. The dip is the lowest clear local minimum from 390 to 750 nm, and its place is only rough.", "The lowest plasmon is taken as the first energy at which ε₁ rises through zero with an ε₂ under 2, or under 5 if that zero is sharp. The strongest peak of energy loss can lie far higher. Over 8 eV ε₁ often grazes zero, so the plasmon can be many eV wide, and another zero could have counted. Its energy hasn't been tested against measurement."], "values": {"unscreened_plasma_energy_of_free_electrons_eV": 4.48, "least_unscreened_plasma_energy_over_polarisations_eV": 3.63, "polarisation_of_plasmon_and_onset": "across c", "lowest_plasmon_eV": 13.82, "interband_onset_eV": null, "reflectance_percent": {"450 nm": 53, "550 nm": 50, "633 nm": 53, "650 nm": 56}, "permittivity_at_633_nm": {"ε1": -3.6, "ε2": 13}, "dip_in_reflectance": {"wavelength_nm": 570, "reflectance_percent": 49}, "interband_ε2": {"0.5 eV": 84, "0.75 eV": 51, "1 eV": 38, "1.25 eV": 28, "1.5 eV": 21, "2 eV": 13, "3 eV": 11, "5 eV": 6.1}, "plasmonic_quality_−ε1/ε2_at_633_nm": 0.28, "colour_CIELAB": {"L*": 77, "a*": 1, "b*": -2, "C*": 2}, "sunlight_absorbed_by_an_opaque_piece_percent": 37, "daylight_through_a_10_nm_film_percent": 30, "width_of_hyperbolic_range_eV": 0.0, "absorption_of_a_small_sphere_in_water_um2_per_um3": {"400 to 700 nm": 20, "700 to 1350 nm": 5.3}, "mean_interband_ε2_from_800_to_2500_nm": 41}, "structure": {"cell": {"a": 4.175, "c": 10.212}, "sites": [["Y", "2g", 0, 0.5, 0.2453], ["Rh", "1a", 0, 0, 0], ["Rh", "2g", 0, 0.5, 0.6306], ["Pt", "1b", 0.5, 0.5, 0], ["Ga", "1c", 0.5, 0.5, 0.5], ["Ga", "1d", 0, 0, 0.5], ["Ga", "2g", 0, 0.5, 0.8677]], "relaxed_in": "r²SCAN", "starting_structure": "a calculated one from the Alexandria database"}, "ground_state": {"method": "r²SCAN", "program": "dft", "energy_above_hull_meV_per_atom": 39, "magnetic_order": "none"}, "notes_on_the_results": {"notes": ["The free electrons' plasma energy is 4.48 eV (4.9 across c and 3.6 along c). The plasmon is given for light polarised across c, where the crystal conducts best. That polarisation's ε₁ first rises through zero at 3.93 eV, but with an ε₂ of 6.2 that is too damped to count as a plasmon. The lowest zero that is sharp, or has little loss, is the plasmon at 13.82 eV.", "For light polarised across c, the ε₂ of the transitions between bands is already over 1 at 0.3 eV, the lowest energy that is looked at, so no onset is given. A clear window, in which it stays under 1 just above the plasmon, is looked for only where the plasmon lies under 5 eV.", "At 633 nm, depending on the polarisation, it reflects 54% across c and 51% along c, a contrast of 4 points by the unrounded values.", "The absorption of a small sphere of it in water has no strong, clear peak between 0.5 and 5 eV, but rises to 59 μm² per μm³ by 5 eV. The sphere's plasmon needs ε₁ near −3.5 and a small ε₂.", "From 6.16 eV to 7.34 eV, ε₁ is negative for one polarisation and positive for another, and that is the widest of several such stretches. But to count as hyperbolic it has to be larger in size than ε₂ in both, and no such range is 0.05 eV wide. Within that stretch it comes nearest at 6.68 eV, where ε is 1.1 + 6.4i across c and −1.0 + 5.9i along c."]}, "run_times": {"this_property": ["r²SCAN single point with independent-particle optics (10 atoms, 384 k-points, 192-point k-mesh for the optics, 159 bands, k·p interpolation between the k-points): 1.8 min on 4 vCPUs (AMD EPYC)."]}}